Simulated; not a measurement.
{"formula": "Ba2MgBi3", "space_group": "Pnma", "property": "Bader charges", "method": {"name": "r²SCAN+rVV10, with Bader's analysis of the density", "program": "our DFT code", "known_error": "In our tests on over 100 crystals, our DFT code's and VASP's mean charges of an element differed by 0.01 e in the median, and by about 0.3 e at most, in perchlorates, where our DFT code's match a calculation with all the electrons."}, "notes": ["Sites are numbered by element in the order of the structure's list, and are given only where an element's atoms differ by 0.05 e or more.", "A Bader charge is not an oxidation state: in a salt it's usually smaller, and in an alloy it also counts how the atoms share the space.", "Our own script averages the atoms' charges, and gives any maximum of the density on a bond between two like atoms of a non-metal or metalloid to those atoms.", "Electrons between the atoms, as in an electride, count as an atom's unless the density has a maximum there.", "The values leave out spin–orbit coupling."], "values": {"mean_charges_e": {"Ba": 1.26, "Mg": 1.46, "Bi": -1.32}, "charges_of_unlike_sites_e": {"Bi1": -0.86, "Bi2": -1.13, "Bi3": -1.98}, "mean_basin_volumes_Å3": {"Ba": 30.2, "Mg": 9.3, "Bi": 50.0}}, "structure": {"cell": {"a": 8.451, "b": 5.055, "c": 20.567}, "sites": [["Ba", "4c", 0.14, 0.25, 0.0825], ["Ba", "4c", 0.1521, 0.25, 0.2916], ["Mg", "4c", 0.4453, 0.25, 0.9421], ["Bi", "4c", 0.0603, 0.25, 0.8193], ["Bi", "4c", 0.1464, 0.25, 0.6785], ["Bi", "4c", 0.227, 0.25, 0.47]], "relaxed_in": "r²SCAN+rVV10", "starting_structure": "a calculated one from the Alexandria database"}, "ground_state": {"method": "r²SCAN+rVV10", "program": "our DFT code", "energy_above_hull_meV_per_atom": 52, "magnetic_order": "none"}, "run_times": {"this_property": ["Our DFT code, r²SCAN+rVV10 single point with Bader charges (24 atoms, 100 k-points): 66 s on 16 vCPUs (Intel Xeon)."]}}